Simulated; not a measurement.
{"series": "Reduction of Ru(IV) with n × ammonia, at a net charge of +4, to Ru(III), with no proton", "what_changes": "the number of ligands, n", "about": "These values are gathered from the members' own records, and the series may have further members that aren't given here. A pair of members is compared in the methods that have both. The methods disagree on it if two put it in opposite orders, each by more than any stated margin, and it's otherwise too close to tell if one is within that margin. Signs are counted likewise. A percentage is null where the mean size is within the margin. Agreement between methods doesn't show that they're right.", "quantities": [{"quantity": "standard potential against the hydrogen electrode, in V, with 12 outer waters", "methods_and_checks": ["Single points in def2-TZVPD and SMD water, with any CCSD(T) in a local approximation (DLPNO) and near its basis limit, on B3LYP-D4's structures and vibrations of the lowest forms that a learned potential proposed, at 25 °C. Any CCSD(T) has ωB97M-V's outer waters. All methods share their arrangements, which scatter by about 6 kJ/mol a solute, so small differences between members may be chance. Against 76 potentials that were measured, or follow from measured constants, ωB97M-V's values with 12 outer waters were 0.20 V off on average (34% of their mean size), with a mean error of +0.12. The other methods' average misses were: PBE0-D3(BJ) 0.19, r²SCAN-D4 0.31, CCSD(T) 0.08 (on 12). Between like-charged cases that differ only in the ion or the ligand, the 104 changes were off by 35% of their measured mean size, and 96% of the 83 of 0.2 V or more had the right sign. Within one oxidation state, the 46 changes were off by 14% of their measured mean size, and 100% of the 35 of 0.2 V or more had the right sign. The check of ωB97M-V, whose marks were 0.3 V, 50% and 85%, was passed."], "members": [{"member": "n = 1", "note": "[Ru(NH₃)(H₂O)₅]⁴⁺ + e⁻ ⇌ [Ru(NH₃)(H₂O)₅]³⁺.", "ωB97M-V": 2.19, "PBE0-D3(BJ)": 1.84, "r²SCAN-D4": 1.33}, {"member": "n = 2", "note": "[Ru(NH₃)₂(H₂O)₄]⁴⁺ + e⁻ ⇌ [Ru(NH₃)₂(H₂O)₄]³⁺.", "ωB97M-V": 2.12, "PBE0-D3(BJ)": 1.81, "r²SCAN-D4": 1.35}, {"member": "n = 3", "note": "[Ru(NH₃)₃(H₂O)₄]⁴⁺ + e⁻ ⇌ [Ru(NH₃)₃(H₂O)₃]³⁺ + H₂O.", "ωB97M-V": 2.25, "PBE0-D3(BJ)": 2.32, "r²SCAN-D4": 1.82}, {"member": "n = 4", "note": "[Ru(NH₃)₄(H₂O)₂]⁴⁺ + e⁻ ⇌ [Ru(NH₃)₄(H₂O)₂]³⁺. Its record lists a doubt.", "ωB97M-V": 2.12, "PBE0-D3(BJ)": 1.88, "r²SCAN-D4": 1.48}, {"member": "n = 5", "note": "[Ru(NH₃)₅(H₂O)₂]⁴⁺ + e⁻ ⇌ [Ru(NH₃)₅(H₂O)]³⁺ + H₂O.", "ωB97M-V": 1.96, "PBE0-D3(BJ)": 2.0, "r²SCAN-D4": 1.59}, {"member": "n = 6", "note": "[Ru(NH₃)₆(H₂O)]⁴⁺ + e⁻ ⇌ [Ru(NH₃)₆]³⁺ + H₂O.", "ωB97M-V": 1.92, "PBE0-D3(BJ)": 1.95, "r²SCAN-D4": 1.55}], "agreement": {"margin": 0.05, "all methods": {"on_each_member's_sign": {"agree": 6, "disagree": 0}, "on_each_pair's_order": {"agree": 5, "disagree": 7, "too_close_to_tell": 3}}, "PBE0-D3(BJ) against ωB97M-V": {"on_each_member's_sign": {"agree": 6, "disagree": 0}, "on_each_pair's_order": {"agree": 5, "disagree": 6, "too_close_to_tell": 4}, "mean_difference": -0.127, "mean_absolute_difference_as_percent_of_the_mean_size": 8.3, "mean_absolute_difference_in_changes_between_members_as_percent_of_their_mean_size": 146.2}, "r²SCAN-D4 against ωB97M-V": {"on_each_member's_sign": {"agree": 6, "disagree": 0}, "on_each_pair's_order": {"agree": 5, "disagree": 7, "too_close_to_tell": 3}, "mean_difference": -0.573, "mean_absolute_difference_as_percent_of_the_mean_size": 27.4, "mean_absolute_difference_in_changes_between_members_as_percent_of_their_mean_size": 165.0}}}, {"quantity": "standard potential against the hydrogen electrode, in V, with no outer waters", "methods_and_checks": ["Single points in def2-TZVPD and SMD water, with any CCSD(T) in a local approximation (DLPNO) and near its basis limit, on B3LYP-D4's structures and vibrations of the lowest forms that a learned potential proposed, at 25 °C. Each species' form was chosen by ωB97M-V, allowing for outer waters, and so needn't be its lowest without them, or in another method. Against 76 potentials that were measured, or follow from measured constants, ωB97M-V's values with no outer waters were 0.47 V off on average (83% of their mean size), with a mean error of +0.43. The other methods' average misses were: PBE0-D3(BJ) 0.36, r²SCAN-D4 0.27, LC-ωPBE-D3(BJ) 0.44, CCSD(T) 0.29 (on 12). Between like-charged cases that differ only in the ion or the ligand, the 104 changes were off by 29% of their measured mean size, and 99% of the 83 of 0.2 V or more had the right sign. Within one oxidation state, the 46 changes were off by 18% of their measured mean size, and 100% of the 35 of 0.2 V or more had the right sign. The check of ωB97M-V, whose marks were 0.3 V, 50% and 85%, was missed."], "members": [{"member": "n = 1", "note": "[Ru(NH₃)(H₂O)₅]⁴⁺ + e⁻ ⇌ [Ru(NH₃)(H₂O)₅]³⁺.", "ωB97M-V": 3.2, "PBE0-D3(BJ)": 2.78, "r²SCAN-D4": 2.39, "LC-ωPBE-D3(BJ)": 2.93}, {"member": "n = 2", "note": "[Ru(NH₃)₂(H₂O)₄]⁴⁺ + e⁻ ⇌ [Ru(NH₃)₂(H₂O)₄]³⁺.", "ωB97M-V": 3.06, "PBE0-D3(BJ)": 2.64, "r²SCAN-D4": 2.24, "LC-ωPBE-D3(BJ)": 2.78}, {"member": "n = 3", "note": "[Ru(NH₃)₃(H₂O)₄]⁴⁺ + e⁻ ⇌ [Ru(NH₃)₃(H₂O)₃]³⁺ + H₂O.", "ωB97M-V": 3.2, "PBE0-D3(BJ)": 3.03, "r²SCAN-D4": 2.64, "LC-ωPBE-D3(BJ)": 3.23}, {"member": "n = 4", "note": "[Ru(NH₃)₄(H₂O)₂]⁴⁺ + e⁻ ⇌ [Ru(NH₃)₄(H₂O)₂]³⁺. Its record lists a doubt.", "ωB97M-V": 2.98, "PBE0-D3(BJ)": 2.59, "r²SCAN-D4": 2.24, "LC-ωPBE-D3(BJ)": 2.72}, {"member": "n = 5", "note": "[Ru(NH₃)₅(H₂O)₂]⁴⁺ + e⁻ ⇌ [Ru(NH₃)₅(H₂O)]³⁺ + H₂O.", "ωB97M-V": 2.85, "PBE0-D3(BJ)": 2.67, "r²SCAN-D4": 2.31, "LC-ωPBE-D3(BJ)": 2.85}, {"member": "n = 6", "note": "[Ru(NH₃)₆(H₂O)]⁴⁺ + e⁻ ⇌ [Ru(NH₃)₆]³⁺ + H₂O.", "ωB97M-V": 2.77, "PBE0-D3(BJ)": 2.6, "r²SCAN-D4": 2.24, "LC-ωPBE-D3(BJ)": 2.77}], "agreement": {"margin": 0.05, "all methods": {"on_each_member's_sign": {"agree": 6, "disagree": 0}, "on_each_pair's_order": {"agree": 9, "disagree": 2, "too_close_to_tell": 4}}, "PBE0-D3(BJ) against ωB97M-V": {"on_each_member's_sign": {"agree": 6, "disagree": 0}, "on_each_pair's_order": {"agree": 9, "disagree": 1, "too_close_to_tell": 5}, "mean_difference": -0.292, "mean_absolute_difference_as_percent_of_the_mean_size": 9.7, "mean_absolute_difference_in_changes_between_members_as_percent_of_their_mean_size": 67.4}, "r²SCAN-D4 against ωB97M-V": {"on_each_member's_sign": {"agree": 6, "disagree": 0}, "on_each_pair's_order": {"agree": 9, "disagree": 2, "too_close_to_tell": 4}, "mean_difference": -0.667, "mean_absolute_difference_as_percent_of_the_mean_size": 22.1, "mean_absolute_difference_in_changes_between_members_as_percent_of_their_mean_size": 74.4}, "LC-ωPBE-D3(BJ) against ωB97M-V": {"on_each_member's_sign": {"agree": 6, "disagree": 0}, "on_each_pair's_order": {"agree": 10, "disagree": 2, "too_close_to_tell": 3}, "mean_difference": -0.13, "mean_absolute_difference_as_percent_of_the_mean_size": 4.7, "mean_absolute_difference_in_changes_between_members_as_percent_of_their_mean_size": 79.9}}}]}